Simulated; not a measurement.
{"formula": "BiV3O9", "space_group": "C222_1", "property": "point defect", "of": {"defect": "Bi vacancy"}, "method": {"name": "r²SCAN supercell at one k-point, searched from several starting structures in PBEsol, corrected for its size, and set against HSE06's band edges", "program": "VASP 6.6.1, with our DFT code for the band edges and the permittivity, and pydefect 0.10.1 for the correction", "known_error": "This sort of defect wasn't checked systematically, but donors' levels deeper than 0.1 eV were 0.4 eV from measured ones on average, and anion vacancies' 0.6 eV; formation energies were 0.5 eV off for Schottky and Frenkel pairs, nearly all in halides, and a like calculation of neutral oxygen vacancies was 0.8 eV off."}, "notes": ["Charges from +1 to −3 were calculated, in a supercell of 78 atoms whose images lie 10.6 Å apart. There, at one mean-value k-point, away from Γ, VASP relaxed 27 defect structures with PBEsol, and then, with r²SCAN, the best at each charge that the defect held. A relaxation stops, often at its first step in the second functional, once it is predicted to gain under 4 meV more in the first or 8 meV in the second, and that gain is counted. One that runs out of steps may have up to 50 meV left. The size correction (after Kumagai and Oba) uses a static permittivity taken as 19 to over 200 by axis. In our DFT code's perturbation theory with r²SCAN a polar vibration is imaginary, at 44i cm⁻¹, so the crystal has no static permittivity of its own, and that vibration is taken as real and very soft.", "The band edges are HSE06's, by our DFT code, 4.0 eV apart. Aligned by the mean electrostatic potential, HSE06's valence-band top lies 0.67 eV below r²SCAN's, and its conduction-band bottom 0.51 eV above r²SCAN's, whose gap is 2.82 eV with the supercell's settings. These values leave out spin–orbit coupling, which narrows the ground state's gap by 0.13 eV. Unless it is said below, a deep level stays put while those edges move, so its depth changes by that edge's shift.", "Only the nearest neighbours are listed, so longer bonds may be left out.", "The remaining notes are on the crystal's structure and ground state.", "With spin–orbit coupling a gap in r²SCAN is usually too narrow, so it needn't be nearer the real one than the gap without."], "caution": "Some of these results are doubtful; see the notes after them.", "values": {"stable_charges": null, "transition_levels": null, "formation_energy_with_fermi_level_at_valence_band_top_eV": null, "formation_energy_with_fermi_level_in_mid_gap_eV": null}, "structure": {"cell": {"a": 8.997, "b": 11.779, "c": 7.521}, "sites": [["Bi", "4a", 0.1235, 0, 0], ["V", "4a", 0.7429, 0, 0], ["V", "8c", 0.0279, 0.3239, 0.468], ["O", "4b", 0, 0.3719, 0.25], ["O", "8c", 0.0147, 0.186, 0.4767], ["O", "8c", 0.1265, 0.3884, 0.9262], ["O", "8c", 0.1513, 0.0259, 0.6783], ["O", "8c", 0.1939, 0.3729, 0.5366]], "relaxed_in": "r²SCAN", "starting_structure": "a calculated one from the Alexandria database"}, "ground_state": {"method": "r²SCAN", "program": "our DFT code", "energy_above_hull_meV_per_atom": 45, "magnetic_order": "none"}, "notes_on_the_results": {"notes": ["By its imaginary polar vibration the perfect crystal would distort at 0 K, and these numbers are for the undistorted form.", "The defect's levels aren't settled, since at a charge of +1, 0, −1 and −3 the whole cell rearranged. Started from the same rearrangement, the perfect supercell falls by 0.89 eV in PBEsol, so at the search's rough settings the crystal itself isn't stable.", "The study goes on without counting those runs of the defect, so none of the numbers below is settled. That leaves no calculated state at a charge of +1, 0 and −3, though one there may be stable. It may lie far lower, so any formation energy below may be far too high, and any charge beyond those that were calculated is a guess. As the Fermi level rises through the gap, the defect's charge goes from 0 to −1. (0/−1) isn't settled: at a charge of 0, a state that holds its hole may be missing. It isn't known whether the defect can turn positive.", "At a charge of −1, one O atom nearby moves 1.0 Å, and then has 1 O at 1.43 Å, while 3 other O atoms move 0.5 to 0.8 Å.", "Formation energy, not settled: 4.52 eV with the Fermi level in mid-gap (6.51 eV or less at the valence-band top and 2.52 eV at the conduction-band bottom), under the conditions of growth that favour the defect most, with a chemical potential, counted from the element at 0 K, of −2.38 eV for Bi, in equilibrium with O₂ gas at 1000 K and 1 bar, solid BiVO₄ from the Materials Project and solid V₂O₅ from our own calculations. Under the conditions that favour it least, it costs 0.46 eV more. These energies put the crystal 45 meV per atom above its competing phases of other formulas, so it is taken as level with them, which narrows the chemical potentials' range or fixes them.", "At a charge of +1, 0, −1 and −3 at least one starting structure didn't settle, or rearranged the whole cell, and is left out. At a charge of −1 or above, the vacancy's holes can bond the anions around it in many ways. So further starting structures brought those anions together, or moved one towards the empty site. The most promising new structures, if any, were also relaxed in r²SCAN, and count where it finds them clearly lower. A still lower one isn't ruled out. Not every starting structure settled in the search for a distortion that traps a hole at a charge of −1, so a lower state at a charge of 0 may have been missed.", "These further numbers aren't settled. States at a charge of +1, −1 and −3 aren't counted, since the whole cell rearranged. If they are counted, then by r²SCAN's own states, at +1, −1 and −3, (+1/−1) lies 1.71 eV above the valence-band top, and (−1/−3) lies 1.73 eV above the valence-band top. A rearranged cell's energy may include the 0.89 eV that the perfect supercell gains too. The formation energy in mid-gap is then 2.32 eV, under the conditions of growth that favour the defect most. At a charge of 0 the search for a trapped hole found one that is bound by 1.16 eV, but without the hole that structure relaxes in PBEsol to 1.35 eV below the counted one at −1. The distortion that traps the hole costs 0.75 eV, so that its light would peak at 2.10 eV. With a calculated band mass of 3.2 free-electron masses, a hydrogen-like model would bind the hole at a charge of 0 by roughly 0.014 eV.", "The remaining notes are on the crystal's structure and ground state.", "Without spin–orbit coupling, a wide gap in r²SCAN of an oxide of Bi is typically within about 10% of the measured edge of absorption."]}, "run_times": {"this_property": ["Our DFT code, r²SCAN single point (26 atoms, 3×3×3 k-mesh): 34 s on 4 vCPUs (Intel Xeon Platinum 8259CL).", "Our DFT code, HSE06 single point with band energies (26 atoms, 3×3×3 k-mesh, bands at 4 k-points): 3.4 min on 16 vCPUs (Intel Xeon).", "Our DFT code, r²SCAN single point with band energies (26 atoms, 48 k-points, bands at 4 k-points): 34 s on 4 vCPUs (Intel Xeon 6975P-C).", "Our DFT code, r²SCAN DFPT Γ-point phonons, permittivity and Born charges with their ground state (26 atoms, 36 k-points, further k-points of its own for the field's response): 4.7 min on 4 vCPUs (AMD EPYC).", "pydefect, finite-size charge corrections, 49 runs: 2 to 5 s each on 4 vCPUs, summing to 2.6 min.", "Its runs, timed or not, include those on the perfect crystal, and any on an element, but not those behind its hull of competing phases."]}}